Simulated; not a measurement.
{"formula": "K2TiO3", "space_group": "Cmcm", "property": "relaxed structure and formation energy", "method": {"name": "r²SCAN", "program": "dft", "known_error": "On oxides and halides in our tests, it missed measured formation enthalpies by 0.07 eV per atom and volumes by 1% on average. Its competing phases and elements may have used any of our builds. Put on one zero, their energies agreed within 0.13 meV per atom in nine of ten, but about one magnetic run in fifty ended in another state."}, "notes": ["A learned potential took the relaxation's first steps, and DFT finished it. No distortion of lower symmetry was looked for, except any that an order of spins or orbitals brings, so the crystal may be unstable against one.", "The hull is built from a list of measured and predicted phases of these elements, in the same method. Most of those were relaxed by a learned potential and then loosely by DFT, which in a few left the potential's cell as it was.", "In our tests the cohesive energies of 22 transition metals missed by 0.4 eV per atom on average, and a compound carries its elements' errors in proportion.", "A label such as O1 counts that element's sites, in the structure's order.", "The formation energy is relative to bcc K, ω-Ti (lower in r²SCAN than its usual form) and O₂ molecules.", "In a wide-gap oxide of Ti, V, Nb, Ta, Mo or W, the gap in r²SCAN is typically 0 to 15% below the measured edge of absorption, by our tests."], "structure": {"cell": {"a": 10.029, "b": 6.955, "c": 5.446}, "sites": [["K", "8g", 0.1624, 0.1482, 0.25], ["Ti", "4c", 0, 0.5852, 0.25], ["O", "4c", 0, 0.8379, 0.25], ["O", "8e", 0.3737, 0, 0]], "relaxed_in": "r²SCAN", "before_relaxation": {"source": "a calculated one from the Materials Project", "space_group": "Cmcm", "cell": {"a": 10.04, "b": 6.957, "c": 5.453}, "sites": [["K", "8g", 0.1624, 0.1483, 0.25], ["Ti", "4c", 0, 0.5852, 0.25], ["O", "4c", 0, 0.8392, 0.25], ["O", "8e", 0.3735, 0, 0]]}}, "values": {"formation_energy_eV_per_atom": -2.655, "energy_above_hull_meV_per_atom": 0, "cohesive_energy_eV_per_atom": 5.14, "band_gap_eV": 3.98, "gap_is_direct": true, "least_direct_gap_eV": 3.98, "density_g_per_cm3": 3.04, "volume_Å3_per_atom": 15.83, "magnetic_order": "none", "dimensions_of_bonding": 3, "is_polar": false, "nearest_neighbours_Å": {"Ti–O": 1.76, "K–O": 2.7}, "neighbours": {"K": "7 O (5 at 2.70 to 2.82 and 2 at 3.17 Å) [1 more O at 3.63 Å]", "Ti": "5 O (1 at 1.76 and 4 at 1.95 Å) [TiO₅ square pyramid]", "O1": "1 Ti at 1.76 Å and 6 K (2 at 2.70 and 4 at 3.17 Å)", "O2": "2 Ti at 1.95 Å (99° apart) and 4 K (2 at 2.72 and 2 at 2.82 Å)"}, "shortest_distances_of_other_pairs_Å": {"Ti–Ti": 2.97, "K–K": 3.26, "K–Ti": 3.41}, "lowest_mixture_of_other_formulas": [{"formula": "K6Ti2O7", "space_group": "P2_1/c", "share_of_atoms": 0.625, "formation_energy_eV_per_atom": -2.423, "structure_is_from": "the Materials Project"}, {"formula": "K2Ti2O5", "space_group": "C2/m", "share_of_atoms": 0.375, "formation_energy_eV_per_atom": -2.914, "structure_is_from": "the Materials Project"}], "energy_above_that_mixture_meV_per_atom": -49}, "measured": ["Measured: density 3.1 g/cm³.", "Measured: formation enthalpy -1610 kJ/mol.", "Measured: formation enthalpy -1610 kJ/mol, or -2.781 eV/atom."], "notes_on_the_results": {"notes": ["Through its 5 O, Ti shares edges with 2 Ti. That count leaves out K.", "Another structure of this formula, one built by analogy with a form of K₂ZrO₃, in space group Pnma, is level with the crystal, and has nearly the same volume.", "The relaxed crystal is itself among the listed phases, one from the Materials Project, and the Materials Project or the COD lists a sample in its space group.", "No moments survive from a start with parallel spins.", "The band gap is direct, at the zone-boundary point k = (1, 0, 0). Here k is in the reciprocal axes of the conventional cell."]}, "run_times": {"relaxation_and_ground_state": ["r²SCAN single point, 2 runs (12 atoms): 12 s (75 k-points, spin-polarised) and 13 s (192 k-points) on 4 vCPUs (AMD EPYC).", "r²SCAN relaxation (12 atoms, 75 k-points, 5 steps): 14 s on 4 vCPUs (AMD EPYC).", "r²SCAN single point with band energies, 2 runs (12 atoms, 75 k-points): 10 s (bands at 16 k-points) and 14 s (bands at 58 k-points) on 4 vCPUs (AMD EPYC).", "Together these used 4.2 vCPU-minutes."]}}